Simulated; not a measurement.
{"series": "Core levels after a step on bare Mo(110): M(NMe₂)₄ dissociates at its bond to NMe₂", "what_changes": "the central atom M", "about": "These values are gathered from the members' own records, and the series may have further members that aren't given here. A pair of members is compared in the methods that have both. The methods disagree on it if two put it in opposite orders, each by more than any stated margin, and it's otherwise too close to tell if one is within that margin. Signs are counted likewise. A percentage is null where the mean size is within the margin. Agreement between methods doesn't show that they're right.", "quantities": [{"quantity": "N 1s binding energy from the Fermi level, in eV", "methods_and_checks": ["Plane-wave PAW DFT in VASP 6.6.1, as the difference of total energies with and without a core hole, corrected on a surface for the hole's periodic images. Each functional takes the same structure, which r²SCAN+rVV10 in our DFT code relaxed, mostly from a learned potential's proposal. Each element's binding energies are tied to one measured line, so the functionals' agreement on their size shows little, and it's their changes between members that test them. The runs have a frozen core, and on our test molecules r²SCAN's 2p shifts of Al, Si, P and S were on average 6 to 7% larger than all-electron PySCF's, by up to 0.6 eV, and some metals' were off by as large a share or more. A small shift whose initial- and final-state parts nearly cancel can be off by a larger one. A member with unlike atoms of an element gives the sort that its note names. Unless the quantity names an element, that atom can be of another element from one member to the next, as the one that binds comes first. Outside metals each face has its own zero, its vacuum level, so a change of binding energy between faces includes that of their potentials, and spectra wouldn't show it as it stands. Members can differ in their site and coverage, and their own records have the known errors."], "members": [{"member": "Hf", "note": "1s of N in C2H6N, bonded to 2 C, and to 2 Mo of the surface; its sort is unchecked against measurements", "r²SCAN": 398.47, "RPBE": 398.52, "PBEsol": 398.68}, {"member": "Ti", "note": "1s of N in C2H6N, bonded to 2 C, and to 2 Mo of the surface; its sort is unchecked against measurements", "r²SCAN": 398.49, "RPBE": 398.53, "PBEsol": 398.68}], "agreement": {"margin": 0.1, "all methods": {"on_each_member's_sign": {"agree": 2, "disagree": 0}, "on_each_pair's_order": {"agree": 0, "disagree": 0, "too_close_to_tell": 1}}, "RPBE against r²SCAN": {"on_each_member's_sign": {"agree": 2, "disagree": 0}, "on_each_pair's_order": {"agree": 0, "disagree": 0, "too_close_to_tell": 1}, "mean_difference": 0.045, "mean_absolute_difference_as_percent_of_the_mean_size": 0.0, "mean_absolute_difference_in_changes_between_members_as_percent_of_their_mean_size": null}, "PBEsol against r²SCAN": {"on_each_member's_sign": {"agree": 2, "disagree": 0}, "on_each_pair's_order": {"agree": 0, "disagree": 0, "too_close_to_tell": 1}, "mean_difference": 0.2, "mean_absolute_difference_as_percent_of_the_mean_size": 0.1, "mean_absolute_difference_in_changes_between_members_as_percent_of_their_mean_size": null}}}, {"quantity": "C 1s binding energy from the Fermi level, in eV", "methods_and_checks": ["Plane-wave PAW DFT in VASP 6.6.1, as the difference of total energies with and without a core hole, corrected on a surface for the hole's periodic images. Each functional takes the same structure, which r²SCAN+rVV10 in our DFT code relaxed, mostly from a learned potential's proposal. Each element's binding energies are tied to one measured line, so the functionals' agreement on their size shows little, and it's their changes between members that test them. The runs have a frozen core, and on our test molecules r²SCAN's 2p shifts of Al, Si, P and S were on average 6 to 7% larger than all-electron PySCF's, by up to 0.6 eV, and some metals' were off by as large a share or more. A small shift whose initial- and final-state parts nearly cancel can be off by a larger one. A member with unlike atoms of an element gives the sort that its note names. Unless the quantity names an element, that atom can be of another element from one member to the next, as the one that binds comes first. Outside metals each face has its own zero, its vacuum level, so a change of binding energy between faces includes that of their potentials, and spectra wouldn't show it as it stands. Members can differ in their site and coverage, and their own records have the known errors."], "members": [{"member": "Hf", "note": "1s of C in C2H6N, bonded to 3 H and N; its sort is unchecked against measurements", "r²SCAN": 285.45, "RPBE": 285.4, "PBEsol": 285.35}, {"member": "Ti", "note": "1s of C in C2H6N, bonded to 3 H and N; its sort is unchecked against measurements", "r²SCAN": 285.49, "RPBE": 285.43, "PBEsol": 285.39}], "agreement": {"margin": 0.1, "all methods": {"on_each_member's_sign": {"agree": 2, "disagree": 0}, "on_each_pair's_order": {"agree": 0, "disagree": 0, "too_close_to_tell": 1}}, "RPBE against r²SCAN": {"on_each_member's_sign": {"agree": 2, "disagree": 0}, "on_each_pair's_order": {"agree": 0, "disagree": 0, "too_close_to_tell": 1}, "mean_difference": -0.055, "mean_absolute_difference_as_percent_of_the_mean_size": 0.0, "mean_absolute_difference_in_changes_between_members_as_percent_of_their_mean_size": null}, "PBEsol against r²SCAN": {"on_each_member's_sign": {"agree": 2, "disagree": 0}, "on_each_pair's_order": {"agree": 0, "disagree": 0, "too_close_to_tell": 1}, "mean_difference": -0.1, "mean_absolute_difference_as_percent_of_the_mean_size": 0.0, "mean_absolute_difference_in_changes_between_members_as_percent_of_their_mean_size": null}}}, {"quantity": "shift from the substrate's own line, of a surface atom that the species has changed, in eV", "methods_and_checks": ["Plane-wave PAW DFT in VASP 6.6.1, as the difference of total energies with and without a core hole, corrected on a surface for the hole's periodic images. Each functional takes the same structure, which r²SCAN+rVV10 in our DFT code relaxed, mostly from a learned potential's proposal. Each element's binding energies are tied to one measured line, so the functionals' agreement on their size shows little, and it's their changes between members that test them. The runs have a frozen core, and on our test molecules r²SCAN's 2p shifts of Al, Si, P and S were on average 6 to 7% larger than all-electron PySCF's, by up to 0.6 eV, and some metals' were off by as large a share or more. A small shift whose initial- and final-state parts nearly cancel can be off by a larger one. A member with unlike atoms of an element gives the sort that its note names. Unless the quantity names an element, that atom can be of another element from one member to the next, as the one that binds comes first. Outside metals each face has its own zero, its vacuum level, so a change of binding energy between faces includes that of their potentials, and spectra wouldn't show it as it stands. Members can differ in their site and coverage, and their own records have the known errors."], "members": [{"member": "Hf", "note": "3d5/2 of surface Mo bonded to 10 Mo, and to N of the species; its sort is unchecked against measurements", "r²SCAN": -0.15, "RPBE": -0.17, "PBEsol": -0.16}, {"member": "Ti", "note": "3d5/2 of surface Mo bonded to 10 Mo, and to N of the species; its sort is unchecked against measurements", "r²SCAN": -0.14, "RPBE": -0.16, "PBEsol": -0.15}], "agreement": {"margin": 0.1, "all methods": {"on_each_member's_sign": {"agree": 2, "disagree": 0}, "on_each_pair's_order": {"agree": 0, "disagree": 0, "too_close_to_tell": 1}}, "RPBE against r²SCAN": {"on_each_member's_sign": {"agree": 2, "disagree": 0}, "on_each_pair's_order": {"agree": 0, "disagree": 0, "too_close_to_tell": 1}, "mean_difference": -0.02, "mean_absolute_difference_as_percent_of_the_mean_size": 13.8, "mean_absolute_difference_in_changes_between_members_as_percent_of_their_mean_size": null}, "PBEsol against r²SCAN": {"on_each_member's_sign": {"agree": 2, "disagree": 0}, "on_each_pair's_order": {"agree": 0, "disagree": 0, "too_close_to_tell": 1}, "mean_difference": -0.01, "mean_absolute_difference_as_percent_of_the_mean_size": 6.9, "mean_absolute_difference_in_changes_between_members_as_percent_of_their_mean_size": null}}}]}